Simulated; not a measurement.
{"material": "amorphous SiO₂/largely crystalline HfO₂ with an oxide layer of 75% P and 25% Pa", "family": "dipole layers between amorphous silica and largely crystalline hafnia", "design": {"dopant": "P", "codopant": "Pa", "share": 25}, "added_cations_1e14_per_cm2": {"P": 5.44, "Pa": 1.81}, "method": "Learned potentials made this structure. NEP89 quenched the two films, and PET-MAD relaxed them, and then, with every mass set to 25 u, melted the middle of the stack at 5000 K, held it at 3200 K for 4.5 ps, cooled it to 1400 K in 9 ps and then to 100 K, and relaxed it. r²SCAN at 500 eV (PAW, Γ point, dipole correction) then relaxed it for up to 12 steps, towards 0.12 eV/Å. Atoms tagged 0 stayed where the potentials put them, and those tagged 2 moved as one body. The undoped stacks' and crystalline oxides' values were calculated beforehand in the DFT code, with the same PAW files. A threshold shift is the vacuum step of a blank, which is the same stack with a layer of HfO₂, less this stack's. In trials with P alone, no chain of bonds joined the silica to the hafnia in 3 of 16 cells. The shift of such a cell is that of two separate faces with the oxide between them, and not of a bonded gate stack.", "check_against_measurements": "This method missed its check: for six elements, differences between mean shifts were 0.32 V off, where 0.25 was allowed and predicting no change gives 0.44. That supports a large change's direction, and not its size. The other quantities are unchecked. No measured shift was compared for P. No measured shift was compared for Pa.", "limits": "There is no silicon channel, gate metal or fixed charge, and the layer was put at the interface by hand. The potentials have no explicit long-range electrostatics. PET-MAD's energies favour large dipoles more than r²SCAN's do, so it probably exaggerates differences between layers. The slab's free faces can set its gap. The melt's height is fixed by an assumed volume for each oxide, which the added thickness mostly repeats.", "note": "This is one small glass. Its step scatters from glass to glass by 0.6 to 1.2 V, depending on the layer, so only the mean of many is a prediction. A state's shares are as the DFT code divides it among the atoms, and another division would give other shares.", "zero_of_the_shifts": "The blank only adds HfO₂ to HfO₂, which should shift nothing, yet its vacuum step lies 0.26 ± 0.05 V from that of the stack with no layer, for an unknown cause. So the zero of these shifts is unsure by about that much, and those from the blank were mostly more negative than the measured ones.", "threshold_shift_of_all_cells_V": {"mean": -0.594, "standard_error": 0.094, "cells": 126, "mean_from_the_stack_with_no_layer": -0.326}, "r2SCAN": {"vacuum_step_hafnia_less_silica_eV": -2.039, "slab_gap_eV": 2.702, "highest_filled_state_shares": {"O": 0.95, "Si": 0.04, "Hf": 0.0, "P": 0.0, "Pa": 0.0}, "lowest_empty_state_shares": {"O": 0.09, "Si": 0.0, "Hf": 0.0, "P": 0.0, "Pa": 0.91}, "threshold_shift_V": 0.744, "largest_force_left_eV_per_angstrom": 0.107, "dopants": {"P": {"effective_coordination_number": 3.97, "oxygen_bond_angstrom": 1.54, "share_of_its_oxygens_on_Si": 0.25, "share_of_its_oxygens_on_Hf": 0.67}, "Pa": {"effective_coordination_number": 4.52, "oxygen_bond_angstrom": 2.123, "share_of_its_oxygens_on_Si": 0.2, "share_of_its_oxygens_on_Hf": 0.6}}, "Si_O_Si_bridges": 44, "oxygens_on_one_Si": 9, "O_O_bonds": 0}, "structure_from_the_learned_potentials": {"cell_angstrom": [10.5, 10.5, 30.0], "elements": "O O Si O O O O Si O O O Si O O O Si O Si Si O O O O O O O Si O Si Si O O O Si O O Si O Si O Si O O O O Si O O Si O Si O O O O Si O O Si O O Si Si O O Si Si O Si Si O O O O Hf O O O O O O O O O Hf Hf O Hf Hf O O Hf O Hf O O O Hf O Hf Hf O O O O O O Hf Hf O O O Hf Hf O O Hf O Hf O O Hf O O O Hf O O O O Hf Hf O Hf O O O Hf O O O O Hf Hf O O O P O Pa O O O O O P O O O P O P P O Pa O O O O O P O", "tags": "1000100110000110010010110010011010101111100110011111001110000100111100112212111222122212111221121121212122212211121212112222122111122211211121211111111111111111111111111111", "positions_angstrom": [[6.461, 8.978, 9.818], [10.329, 9.98, 5.364], [3.38, 1.358, 6.067], [6.757, 5.049, 8.261], [0.87, 9.453, 9.802], [6.169, 8.656, 5.564], [4.841, 9.188, 7.746], [3.866, 8.959, 11.716], [2.419, 6.245, 12.017], [3.032, 5.545, 5.139], [8.821, 7.913, 5.44], [7.364, 7.682, 6.107], [7.902, 3.769, 6.292], [7.984, 6.871, 10.279], [3.329, 1.923, 10.277], [0.332, 0.782, 6.182], [10.494, 8.426, 7.472], [4.314, 2.037, 9.004], [10.331, 9.633, 8.561], [9.469, 2.91, 8.288], [9.293, 4.6, 10.349], [4.723, 3.605, 8.888], [4.734, 5.974, 10.086], [5.499, 0.91, 9.159], [10.488, 4.592, 6.584], [1.016, 7.548, 5.173], [10.225, 3.622, 9.524], [3.54, 8.05, 5.801], [9.413, 3.357, 6.727], [4.047, 5.898, 11.66], [0.693, 7.212, 14.023], [0.295, 0.471, 7.786], [0.331, 2.371, 10.303], [10.304, 8.426, 5.842], [4.511, 7.526, 11.935], [1.853, 0.997, 5.747], [0.838, 9.47, 11.411], [6.703, 4.485, 10.708], [3.353, 2.744, 11.674], [5.758, 7.043, 14.869], [0.512, 1.999, 11.85], [9.912, 2.078, 5.86], [6.963, 6.157, 5.804], [3.781, 4.233, 11.429], [0.933, 4.596, 9.053], [3.625, 4.202, 5.905], [1.872, 6.428, 7.304], [2.278, 9.066, 12.037], [7.745, 8.17, 9.281], [3.998, 9.535, 10.217], [5.667, 4.788, 9.482], [0.417, 0.417, 11.978], [3.558, 1.579, 7.674], [3.666, 2.724, 5.215], [1.922, 2.548, 12.38], [5.218, 9.791, 9.2], [3.911, 9.741, 16.812], [4.324, 0.111, 5.6], [2.386, 6.914, 5.821], [5.187, 4.408, 6.272], [7.48, 7.823, 7.707], [8.05, 5.366, 11.004], [4.714, 9.126, 6.145], [2.556, 3.998, 7.128], [10.203, 8.465, 12.017], [9.972, 8.204, 13.598], [1.97, 6.363, 13.551], [9.802, 2.769, 12.608], [6.7, 4.818, 6.65], [1.29, 4.928, 7.54], [8.254, 5.142, 12.613], [8.893, 9.341, 9.255], [6.4, 5.745, 24.797], [1.15, 8.499, 23.036], [1.075, 9.935, 20.334], [1.141, 5.771, 22.845], [2.315, 9.012, 18.652], [1.316, 1.421, 19.909], [9.547, 7.026, 16.661], [4.653, 8.5, 23.024], [4.652, 0.525, 22.84], [6.4, 0.494, 24.792], [7.558, 1.984, 17.292], [2.897, 5.746, 24.791], [9.902, 9.618, 23.334], [8.148, 1.782, 24.429], [4.802, 2.497, 17.163], [8.148, 7.03, 24.426], [8.961, 0.716, 17.8], [0.727, 7.713, 20.396], [3.749, 1.732, 19.709], [4.65, 1.783, 24.423], [4.648, 3.249, 23.034], [3.63, 1.295, 16.157], [9.925, 4.818, 21.033], [9.899, 8.183, 24.861], [6.231, 6.775, 20.397], [8.07, 0.504, 20.72], [6.397, 8.186, 24.848], [6.288, 2.867, 18.46], [4.649, 7.035, 24.418], [7.822, 9.918, 18.976], [6.397, 2.936, 24.858], [2.952, 9.81, 21.178], [1.145, 3.246, 23.033], [9.896, 5.741, 24.797], [8.155, 8.495, 23.036], [4.72, 0.215, 20.666], [9.895, 4.365, 23.326], [9.896, 2.934, 24.854], [7.746, 4.848, 15.368], [6.408, 9.686, 21.196], [6.845, 8.194, 19.069], [2.896, 4.367, 23.326], [6.839, 7.508, 17.322], [2.903, 8.185, 24.848], [4.855, 5.376, 20.701], [9.903, 0.493, 24.806], [8.036, 5.428, 20.431], [10.216, 0.925, 16.162], [2.897, 2.935, 24.854], [2.902, 9.618, 23.323], [8.155, 0.52, 22.848], [4.65, 5.77, 22.841], [9.791, 9.915, 21.228], [1.148, 1.782, 24.426], [2.904, 0.494, 24.79], [2.318, 1.211, 17.696], [1.632, 6.012, 18.761], [6.383, 4.307, 21.247], [3.204, 5.192, 17.613], [6.399, 4.367, 23.328], [8.146, 3.242, 23.034], [1.146, 7.032, 24.425], [10.155, 9.665, 14.363], [4.743, 5.421, 13.263], [8.147, 5.77, 22.845], [1.146, 5.778, 20.732], [3.801, 7.291, 17.67], [2.91, 4.906, 21.175], [1.145, 0.524, 22.845], [10.42, 9.669, 18.568], [6.406, 9.618, 23.323], [7.664, 6.852, 15.629], [7.576, 4.375, 18.91], [3.002, 0.621, 14.24], [1.743, 4.789, 13.967], [3.679, 8.798, 17.983], [1.535, 5.093, 16.399], [8.509, 3.505, 14.02], [8.532, 1.187, 14.325], [8.367, 9.873, 16.141], [4.307, 5.22, 15.815], [2.34, 2.904, 15.532], [3.225, 6.977, 14.455], [2.394, 2.023, 18.986], [6.286, 1.544, 20.056], [2.27, 3.506, 18.684], [4.74, 4.688, 18.852], [4.374, 0.744, 13.584], [8.664, 7.111, 19.438], [4.564, 6.152, 14.614], [1.376, 4.045, 15.292], [10.394, 3.675, 15.16], [0.094, 7.612, 18.202], [4.472, 1.972, 12.618], [5.312, 1.029, 14.745], [8.561, 7.636, 14.051], [4.815, 9.168, 19.073], [9.086, 1.653, 19.563], [9.28, 0.166, 15.186], [4.693, 9.98, 12.746]]}, "structure_after_r2SCAN": {"cell_angstrom": [10.5, 10.5, 30.0], "elements": "O O Si O O O O Si O O O Si O O O Si O Si Si O O O O O O O Si O Si Si O O O Si O O Si O Si O Si O O O O Si O O Si O Si O O O O Si O O Si O O Si Si O O Si Si O Si Si O O O O Hf O O O O O O O O O Hf Hf O Hf Hf O O Hf O Hf O O O Hf O Hf Hf O O O O O O Hf Hf O O O Hf Hf O O Hf O Hf O O Hf O O O Hf O O O O Hf Hf O Hf O O O Hf O O O O Hf Hf O O O P O Pa O O O O O P O O O P O P P O Pa O O O O O P O", "tags": "1000100110000110010010110010011010101111100110011111001110000100111100112212111222122212111221121121212122212211121212112222122111122211211121211111111111111111111111111111", "positions_angstrom": [[6.448, 9.006, 9.815], [10.329, 9.98, 5.364], [3.38, 1.358, 6.067], [6.757, 5.049, 8.261], [0.848, 9.498, 9.823], [6.169, 8.656, 5.564], [4.841, 9.188, 7.746], [3.82, 8.981, 11.717], [2.382, 6.261, 12.026], [3.032, 5.545, 5.139], [8.821, 7.913, 5.44], [7.364, 7.682, 6.107], [7.902, 3.769, 6.292], [7.981, 6.928, 10.271], [3.306, 1.967, 10.294], [0.332, 0.782, 6.182], [10.494, 8.426, 7.472], [4.294, 2.046, 9.012], [10.331, 9.633, 8.561], [9.469, 2.91, 8.288], [9.246, 4.642, 10.306], [4.723, 3.605, 8.888], [4.684, 5.985, 10.084], [5.471, 0.918, 9.188], [10.488, 4.592, 6.584], [1.016, 7.548, 5.173], [10.201, 3.659, 9.514], [3.54, 8.05, 5.801], [9.413, 3.357, 6.727], [4.016, 5.928, 11.676], [0.608, 7.299, 13.975], [0.295, 0.471, 7.786], [0.297, 2.445, 10.349], [10.304, 8.426, 5.842], [4.47, 7.551, 11.942], [1.853, 0.997, 5.747], [0.806, 9.565, 11.427], [6.676, 4.548, 10.714], [3.356, 2.774, 11.698], [5.663, 7.177, 14.912], [0.51, 2.103, 11.891], [9.912, 2.078, 5.86], [6.963, 6.157, 5.804], [3.84, 4.253, 11.5], [0.923, 4.618, 9.055], [3.625, 4.202, 5.905], [1.872, 6.428, 7.304], [2.233, 9.106, 12.047], [7.733, 8.212, 9.265], [3.969, 9.542, 10.216], [5.642, 4.814, 9.476], [0.427, 0.519, 12.012], [3.558, 1.579, 7.674], [3.666, 2.724, 5.215], [1.923, 2.648, 12.412], [5.194, 9.8, 9.202], [3.796, 9.822, 16.857], [4.324, 0.111, 5.6], [2.386, 6.914, 5.821], [5.187, 4.408, 6.272], [7.48, 7.823, 7.707], [8.026, 5.43, 10.969], [4.714, 9.126, 6.145], [2.556, 3.998, 7.128], [10.122, 8.62, 12.033], [9.911, 8.351, 13.611], [1.904, 6.45, 13.545], [9.842, 2.915, 12.684], [6.7, 4.818, 6.65], [1.29, 4.928, 7.54], [8.259, 5.236, 12.585], [8.879, 9.379, 9.232], [6.311, 5.927, 24.843], [1.061, 8.681, 23.083], [0.995, 10.122, 20.407], [1.053, 5.953, 22.891], [2.224, 9.15, 18.732], [1.281, 1.594, 19.976], [9.441, 7.234, 16.706], [4.565, 8.683, 23.071], [4.563, 0.708, 22.886], [6.311, 0.677, 24.839], [7.479, 2.174, 17.39], [2.808, 5.928, 24.837], [9.814, 9.801, 23.38], [8.059, 1.964, 24.476], [4.736, 2.557, 17.182], [8.06, 7.212, 24.473], [8.895, 0.909, 17.845], [0.62, 7.882, 20.44], [3.709, 1.933, 19.765], [4.561, 1.965, 24.47], [4.56, 3.431, 23.08], [3.55, 1.372, 16.181], [9.822, 5.007, 21.074], [9.811, 8.365, 24.908], [6.135, 6.96, 20.415], [8.006, 0.699, 20.76], [6.309, 8.368, 24.895], [6.158, 3.033, 18.524], [4.561, 7.218, 24.464], [7.748, 10.121, 19.01], [6.309, 3.118, 24.904], [2.879, 9.991, 21.237], [1.057, 3.428, 23.08], [9.808, 5.924, 24.843], [8.067, 8.678, 23.082], [4.649, 0.396, 20.728], [9.806, 4.547, 23.373], [9.807, 3.116, 24.9], [7.78, 5.08, 15.339], [6.333, 9.863, 21.237], [6.772, 8.392, 19.108], [2.807, 4.549, 23.373], [6.742, 7.712, 17.363], [2.814, 8.367, 24.894], [4.768, 5.569, 20.743], [9.814, 0.675, 24.852], [7.935, 5.612, 20.462], [10.172, 1.072, 16.207], [2.808, 3.117, 24.9], [2.814, 9.8, 23.369], [8.066, 0.702, 22.895], [4.562, 5.952, 22.887], [9.706, 10.088, 21.289], [1.059, 1.964, 24.472], [2.815, 0.676, 24.837], [2.284, 1.34, 17.768], [1.488, 6.177, 18.792], [6.286, 4.506, 21.295], [3.117, 5.363, 17.685], [6.311, 4.549, 23.374], [8.057, 3.424, 23.08], [1.058, 7.214, 24.472], [10.119, 9.8, 14.407], [4.672, 5.498, 13.346], [8.058, 5.952, 22.891], [1.05, 5.947, 20.776], [3.731, 7.419, 17.813], [2.815, 5.109, 21.216], [1.056, 0.706, 22.891], [10.348, 9.846, 18.634], [6.317, 9.8, 23.369], [7.586, 7.068, 15.658], [7.473, 4.554, 18.958], [2.92, 0.647, 14.259], [1.668, 4.885, 14.004], [3.589, 8.936, 18.072], [1.513, 5.172, 16.439], [8.542, 3.686, 14.042], [8.527, 1.347, 14.351], [8.312, 10.04, 16.169], [4.235, 5.366, 15.895], [2.288, 2.973, 15.524], [3.129, 7.078, 14.484], [2.35, 2.185, 19.036], [6.222, 1.727, 20.132], [2.195, 3.66, 18.718], [4.657, 4.809, 18.912], [4.301, 0.737, 13.623], [8.572, 7.299, 19.469], [4.477, 6.268, 14.665], [1.347, 4.135, 15.33], [10.357, 3.77, 15.238], [-0.018, 7.802, 18.273], [4.433, 1.958, 12.65], [5.234, 0.997, 14.792], [8.486, 7.81, 14.067], [4.726, 9.352, 19.131], [9.071, 1.808, 19.617], [9.246, 0.316, 15.223], [4.632, 9.985, 12.774]]}, "run_times": ["melt and quench of 2 cells with the learned potential PET-MAD, 64 runs (172 atoms): 2,131 to 17,304 s each on 4 vCPUs (AMD EPYC, Intel Xeon).", "r²SCAN relaxation, 128 runs (172 atoms): 285 to 2,963 s each on 16 vCPUs (AMD EPYC, Intel Xeon).", "HSE06 single point, 4 runs (172 atoms): 396 to 627 s each on 16 vCPUs (AMD EPYC)."]}